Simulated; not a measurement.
{"formula": "SrSnF4", "space_group": "P4/nmm", "property": "orbital make-up of the electronic states", "method": {"name": "r²SCAN+rVV10, with Löwdin's projections of the states", "program": "our DFT code", "known_error": "In our tests on 61 crystals, our DFT code and VASP agreed within 0.05 eV on a centre and 1 point on a share nine times in ten, but another choice of orbitals often changes a share by 10 to 60% of itself, and typically moves a centre by 0.1 eV, or by 0.3 for an early metal's d and 0.7 for a metal's p."}, "notes": ["Our DFT code projects the states on free atoms' orbitals, made orthogonal by Löwdin's method, and our own script averages over energy, so counts and shares are approximate.", "A shell's centre is the mean energy of the middle 80% of its filled states, over all its element's atoms, and its marks are the means around their 10% and 90% points. Its count includes its share of the bonds, so a formally empty shell has one too.", "What a shell has below the lowest energy that is counted, as in the 2s bands of N, O and F, is left out, so its count can be short.", "Energies are from the valence-band top, and states are counted down to −12 eV, or −17 for Sn 5s. A shell may have gaps between its marks, so its centre is a mean and needn't be a level. Weight in a distant band can pull a mark far out, and the centre too.", "The shares of the highest filled and the lowest empty state are means over any states that are degenerate with them. Those within 0.3 eV can differ, since a flatter band nearby can outweigh that state.", "The rest of the states lies in shells that aren't named, such as most elements' outer s, or in no orbital, as between the atoms. Most metals' empty p shells aren't projected on, so their neighbours' counts and shares take in part of that weight.", "The empty d shell of Sr is projected on for the shares, and not for the counts.", "The d shell of Sr is wide enough to take in part of the neighbours' states, so its weight in the filled states can be too high.", "These states are calculated without spin–orbit coupling, which would split Sn 5p.", "The remaining notes are on the crystal's structure and ground state.", "The gap of a halide in r²SCAN+rVV10 is typically 25 to 35% too narrow, by our tests."], "caution": "The crystal's structure or ground state is in some doubt; see the notes after the results.", "structure": {"origin_choice": 2, "cell": {"a": 4.232, "c": 10.268}, "sites": [["Sr", "2c", 0.25, 0.25, 0.1224], ["Sn", "2c", 0.25, 0.25, 0.628], ["F", "2a", 0.75, 0.25, 0], ["F", "2c", 0.25, 0.25, 0.8291], ["F", "4f", 0.75, 0.25, 0.303]], "relaxed_in": "r²SCAN+rVV10", "starting_structure": "a calculated one from the Materials Cloud three-dimensional crystals database, as copied in the data set Massive Atomic Diversity"}, "values": {"filled_shells": {"Sn 5s": {"electrons_per_atom": 1.6, "centre_eV": -3.23, "lower_mark_eV": -7.7, "upper_mark_eV": -0.1}, "Sn 5p": {"electrons_per_atom": 1.0, "centre_eV": -3.28, "lower_mark_eV": -6.0, "upper_mark_eV": -0.3}, "F 2p": {"electrons_per_atom": 5.7, "centre_eV": -3.74, "lower_mark_eV": -5.6, "upper_mark_eV": -2.4}}, "shares_within_0.3_eV_of_the_valence_band_top_percent": {"Sn 5s": 53, "F 2p": 29, "Sn 5p": 15, "Sr 4d": 1, "the rest": 2}, "shares_within_0.3_eV_of_the_conduction_band_bottom_percent": {"Sn 5p": 75, "F 2p": 9, "Sr 4d": 2, "Sn 5s": 1, "the rest": 12}, "shares_of_the_highest_filled_state_percent": {"Sn 5s": 56, "F 2p": 30, "Sn 5p": 11, "Sr 4d": 1, "the rest": 2}, "shares_of_the_lowest_empty_state_percent": {"Sn 5p": 76, "F 2p": 9, "Sr 4d": 3, "the rest": 12}}, "ground_state": {"method": "r²SCAN+rVV10", "program": "our DFT code", "energy_above_hull_meV_per_atom": 15, "magnetic_order": "none"}, "notes_on_the_results": {"notes": ["The remaining notes are on the crystal's structure and ground state.", "Learned potentials relaxed some other structures of this formula and put them higher, and DFT didn't calculate them, so one may still be lower."]}, "run_times": {"this_property": ["Our DFT code, r²SCAN+rVV10 single point with density of states, 2 runs (12 atoms, 108 k-points, 1,014-point k-mesh for the density of states): 10 to 13 s each on 16 vCPUs (AMD EPYC).", "Of these, the runs added for the analysis of the shells used 2.7 vCPU-minutes.", "Of these, the runs added for the analysis of the band edges used 3.5 vCPU-minutes."]}}